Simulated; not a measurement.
{"formula": "K2SiF6", "space_group": "P6_3mc", "property": "electric field gradients and quadrupole couplings", "method": {"name": "r²SCAN", "program": "dft", "known_error": "In our tests on 74 crystals, 83 quadrupole couplings of various elements lay typically 10% from the measured ones, and within 25% four times in five, though small ones can be far off."}, "notes": ["The gradients are for atoms at rest. Vzz is the tensor's principal value of largest size. A coupling is the size of eQVzz/h, for the isotope's tabulated quadrupole moment Q (Stone, IAEA, INDC(NDS)-0833, 2021). A site's number counts its element's sites in the structure's order.", "The remaining notes are on the crystal's structure and ground state.", "The gap of a halide in r²SCAN is typically 25 to 35% too narrow, by our tests."], "values": {"sites": {"K1": {"Vzz_1e21_V_per_m2": 0.83, "asymmetry": 0.0, "Vzz_axis": "along c", "isotope": "39K", "quadrupole_coupling_size_MHz": 1.21, "highest_NQR_line_MHz": 0.605}, "K2": {"Vzz_1e21_V_per_m2": -0.128, "asymmetry": 0.0, "Vzz_axis": "along c", "isotope": "39K", "quadrupole_coupling_size_MHz": 0.186, "highest_NQR_line_MHz": 0.093}, "Si": {"Vzz_1e21_V_per_m2": 0.104, "asymmetry": 0.0}, "F1": {"Vzz_1e21_V_per_m2": 11.6, "asymmetry": 0.12}, "F2": {"Vzz_1e21_V_per_m2": 10.5, "asymmetry": 0.01}}}, "structure": {"cell": {"a": 5.596, "c": 9.142}, "sites": [["K", "2a", 0, 0, 0], ["K", "2b", "1/3", "2/3", 0.2214], ["Si", "2b", "1/3", "2/3", 0.8393], ["F", "6c", 0.1887, 0.8113, 0.7351], ["F", "6c", 0.4756, 0.5244, 0.9479]], "relaxed_in": "r²SCAN", "starting_structure": "a measured one from the Crystallography Open Database"}, "ground_state": {"method": "r²SCAN", "program": "dft", "energy_above_hull_meV_per_atom": 0, "magnetic_order": "none"}, "run_times": {"this_property": ["r²SCAN single point with electric field gradients (18 atoms, 196 k-points): 15 s on 4 vCPUs (AMD EPYC)."]}}